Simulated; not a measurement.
{"formula": "LaPd5Al2", "space_group": "I4/mmm", "property": "relaxed structure and formation energy", "method": {"name": "r²SCAN", "program": "dft", "known_error": "On alloys and other crystals with few anions or none in our tests, it missed measured formation enthalpies by 0.05 eV per atom and volumes by 1.5% on average. Its competing phases and elements may have used any of our builds. Put on one zero, their energies agreed within 0.13 meV per atom in nine of ten, but about one magnetic run in fifty ended in another state."}, "notes": ["A learned potential took the relaxation's first steps, and DFT finished it. No distortion of lower symmetry was looked for, except any that an order of spins or orbitals brings, so the crystal may be unstable against one.", "The hull is built from a list of measured and predicted phases of these elements, in the same method. Most of those were relaxed by a learned potential and then loosely by DFT, which in a few left the potential's cell as it was.", "In our tests the cohesive energies of 22 transition metals missed by 0.4 eV per atom on average, and a compound carries its elements' errors in proportion.", "The states at the Fermi level are averaged over about 0.1 eV.", "A label such as Pd1 counts that element's sites, in the structure's order.", "The formation energy is relative to double hcp La, fcc Pd (ferromagnetic in r²SCAN, unlike the real metal; the moments lower that metal by about 10 meV per Pd atom) and fcc Al.", "Our list of phases has no other structure of this formula, so none was compared."], "structure": {"cell": {"a": 4.184, "c": 15.095}, "sites": [["La", "2a", 0, 0, 0], ["Pd", "2b", 0, 0, 0.5], ["Pd", "8g", 0, 0.5, 0.1487], ["Al", "4e", 0, 0, 0.2535]], "relaxed_in": "r²SCAN", "before_relaxation": {"source": "a guess, made by putting other elements into another crystal's structure, and relaxing or resizing it with learned potentials", "space_group": "I4/mmm", "cell": {"a": 4.189, "c": 15.062}, "sites": [["La", "2a", 0, 0, 0], ["Pd", "2b", 0, 0, 0.5], ["Pd", "8g", 0, 0.5, 0.1479], ["Al", "4e", 0, 0, 0.2519]]}}, "values": {"formation_energy_eV_per_atom": -0.901, "energy_above_hull_meV_per_atom": 0, "cohesive_energy_eV_per_atom": 4.85, "band_gap_eV": 0.0, "states_at_fermi_level_per_eV_per_atom": 0.29, "unenhanced_sommerfeld_coefficient_mJ_per_K2_per_mol_of_atoms": 0.68, "density_g_per_cm3": 9.11, "volume_Å3_per_atom": 16.52, "magnetic_order": "none", "dimensions_of_bonding": 3, "is_polar": false, "nearest_neighbours_Å": {"Pd–Al": 2.56, "La–Pd": 2.96}, "neighbours": {"La": "12 Pd (4 at 2.96 and 8 at 3.07 Å) [cuboctahedron]", "Pd1": "4 La at 2.96 Å and 8 Pd at 3.07 Å [cuboctahedron]", "Pd2": "4 Al (2 at 2.56 and 2 at 2.62 Å), 7 Pd (4 at 2.96, 1 at 3.06 and 2 at 3.07 Å) and 2 La at 3.07 Å", "Al": "8 Pd (4 at 2.56 and 4 at 2.62 Å) and 4 Al at 2.96 Å [distorted cuboctahedron]"}, "shortest_distances_of_other_pairs_Å": {"La–Al": 3.83}, "lowest_mixture_of_other_formulas": [{"formula": "LaPd4Al", "space_group": "Cmmm", "share_of_atoms": 0.75, "formation_energy_eV_per_atom": -0.884, "structure_is_by_analogy": true}, {"formula": "PdAl", "space_group": "P2_13", "share_of_atoms": 0.25, "formation_energy_eV_per_atom": -0.926, "structure_is_from": "the Materials Project"}], "energy_above_that_mixture_meV_per_atom": -7}, "notes_on_the_results": {"notes": ["The relaxed crystal is itself among the listed phases, one built by analogy with a form of CePd₅Al₂.", "No lower state came from starting with parallel spins."]}, "run_times": {"relaxation_and_ground_state": ["The learned potential PET-MAD, first guess at the structure, which DFT may not use (8 atoms): 11 s on 4 vCPUs (AMD EPYC).", "r²SCAN single point, 5 runs (8 atoms): from 8 s (243 k-points, light settings) to 17 s (800 k-points) on 4 vCPUs (AMD EPYC), summing to 53 s.", "r²SCAN relaxation (8 atoms, 400 k-points, 5 steps): 16 s on 4 vCPUs (AMD EPYC).", "r²SCAN single point with band energies (8 atoms, 400 k-points, bands at 172 k-points): 20 s on 4 vCPUs (AMD EPYC).", "Together these used 6.7 vCPU-minutes."]}}